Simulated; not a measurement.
{"property": "capture of carriers at a defect's level", "host": "wurtzite AlN", "formula": "AlN", "space_group": "P6_3mc", "defect": "an interstitial O", "symbol": "O_i", "level": "(-1/-2)", "method": "Every value is calculated by DFT, and not measured, in our plane-wave PAW DFT code. Each is under its method's name: the screened hybrid HSE06; DD-r²SCAN, which is r²SCAN with a share of 1/ε∞ = 0.236 of unscreened exact exchange; the middle-range hybrid HISS; or plain r²SCAN, whose gap is too narrow. The cell has 160 sites, on r²SCAN's lattice, with one mean-value k-point and smooth cutoffs centred on 510 eV (HSE06 and HISS) and 540 eV (DD-r²SCAN and r²SCAN). Each charge's start came from a search of many sites, shapes and spins in r²SCAN and HSE06. HSE06 relaxed those starts. To find two states that a downhill path joins, one charge's structure is then given the other charge and relaxed. Each method relaxed both states at those spins, and followed each along the line through the minima, with closed shells kept unpolarised. Lower electronic states were searched for at both minima's structures, and not at the other points. The points take a looser SCF tolerance than the default, which moved a test's energy by under 0.2 meV. Where the carrier leaves its orbital on the defect, the difference of the two curves is extended as a straight line. Levels have Kumagai and Oba's correction (Phys. Rev. B 89, 195205), and count from that method's own band edges. The ions beyond the cell are added, as a second vibration that a point charge displaces, to the relaxation energies, Huang–Rhys factors, light, barriers and cross-sections. Cross-sections follow Alkauskas, Yan and Van de Walle (Phys. Rev. B 90, 075202), on each method's anharmonic curves. All take HSE06's electron–phonon coupling with the bands within 26 meV of the edge, uncorrected for the cell's charge, and a point charge's Sommerfeld factor at HSE06's harmonic mean mass. That analysis is by our own code. There is no spin–orbit coupling, dispersion term, vibrational entropy or narrowing of the gap by vibrations.", "lab_check": {"result": "This kind missed most of the marks that were set before it was compared with measurements. Only its levels passed. The figures are HSE06's, mostly for Si, Ge and GaN, and no gate oxide or silicon nitride was checked.", "levels": "Passed in HSE06 and DD-r²SCAN, and missed in the other two. 55 of 57 were found, and missed by 0.13 eV on average (10% of the gap), and by up to 0.67. DD-r²SCAN's missed by 0.13, HISS's by 0.18 and r²SCAN's by 0.28. Differences within a host missed by 0.14 eV, which is 90% of their mean size, though those over 0.2 eV had the right sign in 93% of pairs. The only three in oxides (Ga₂O₃ and ZnO) were all about 0.4 eV too shallow (34 to 71% of their depth). HSE06's gaps of GaN and AlN are 8% too narrow, and the other hybrids' 5 to 16% too wide. Oxides' gaps may be further off.", "relaxation_energies": "Missed. 20 were too large by 0.17 eV on average (53% of the measured mean), as an offset and not a factor, and the other hybrids' were larger still. In GaN about 0.07 eV of that comes from how the measured ones are defined. Changes within a host were good to 28%, and those over 0.1 eV had the right sign in 96% of pairs. Ten phonon energies were 37% too low, largely as they leave out the ions beyond the cell.", "light": "Missed. All 16 energies were too low, by 0.45 eV on average (17%; DD-r²SCAN's missed by 12% and HISS's by 11%) and by up to 1.3 in ZnO, though changes over 0.2 eV within a host all had the right sign. Ten widths in GaN were within 11% on average, but their order was unreliable.", "cross_sections": "Missed badly. 30 of 44 got a value. The 16 that release under three times their relaxation energy were off by a median factor of 10, and by up to 10⁵. The other 14 were off by a median factor of about 6,000, and by up to 10¹⁰ or more, nearly all too low, as were all 7 at attractive centres.", "barriers": "Missed. The cross-sections' own had a value for only 11, which missed by 0.02 eV on average, or as much as their size. Of the 16 classical barriers on the curves, 8 were under 0.1 eV, and the rest were 0.12 to 2.3 eV. So a high barrier or a small cross-section here doesn't show that the real capture is slow."}, "known_error": "A random sample, of 69 levels of 25 defects, was repeated in HSE06 in a cell about twice as large, at one k-point. In gaps over 2 eV the levels moved by 0.3% of the gap on average, the relaxation energies by 1.5% of their mean and the barriers by 5% of theirs. In narrower gaps those were 1.3%, 7% and 27%, the last mostly in a few cases. Cross-sections typically moved under twofold, but at worst by over 10⁵ (in Ge). By the later, fuller set of those repeats, about one in nine distances between the minima, and one in seven Huang–Rhys factors, moved by 10% or more. Searching 26 crossings in all coordinates changed their barriers by about 20% of their mean, and lowered 5 by over 0.1 eV. In a small cell, VASP's HSE06 repeated 172 sums of the two relaxation energies to 0.3% of their mean in the wider gaps, and to 0.5% in the narrower. In one more it ended in another electronic state, and was 55% higher. A barrier that rests on an extended curve is rough. Searching 47 defects again, with three times the random moves, found a state that was over 0.1 eV lower at 5 of their 154 stable charges (3%), all in oxides.", "definitions": "Q is the mass-weighted distance along the straight line from the higher charge's minimum (x = 0) to the lower's (x = 1). A charge's relaxation energy is its energy at the other's structure above its own minimum. Its phonon energy is from the cell's curvature along Q about that minimum, and its Huang–Rhys factor counts the phonons in its relaxation. A barrier on the curves is the least classical energy at which the two states meet, with the carrier at its band's edge. Tunnelling or a crossing off the line can make a real activation energy far lower, and a repulsive centre's field adds to it. Marcus's is (released − λ)²/4λ, for the mean relaxation energy λ, where the two are within twofold. A capture is inverted if it releases more than the final charge's relaxation energy. Light's energies are vertical ones, between the level and that band's edge. They're given where they lie in the gap and both charges keep the carrier on the defect, and don't show that it glows. A width is at half height, for a Gaussian. It takes one vibration along the line for all those in the cell, and so is narrower than they would give wherever soft and stiff ones both take part. A cross-section is for direct capture by many phonons alone, into one final structure, and is the coefficient over √(3kT/m), with the density-of-states mass. It leaves out capture through excited or hydrogen-like states, other vibrations, Auger capture and light, so a real one can be far larger. The carrier is taken to be in its band, though many oxides trap holes by themselves. A host's atom between the sites, with an empty site beside it, has sometimes just swung aside by about 1 Å, with its bonds whole. A small v is a vacancy.", "notes_with_values_in_HSE06_unless_they_name_another_method": ["Some of these results are doubtful; see the notes after them."], "band_gap_eV": {"HSE06": 5.59, "DD-r²SCAN": 6.65, "HISS": 6.62, "r²SCAN": 4.91}, "level_above_valence_band_eV": {"HSE06": 2.37, "DD-r²SCAN": 2.89, "HISS": 2.77, "r²SCAN": 1.93}, "distance_between_the_minima_u½Å": {"HSE06": 2.4, "DD-r²SCAN": 2.42, "HISS": 2.53, "r²SCAN": 2.18}, "longest_move_of_an_atom_Å": {"HSE06": 0.34, "DD-r²SCAN": 0.35, "HISS": 0.38, "r²SCAN": 0.29}, "part_of_each_relaxation_energy_from_ions_beyond_the_cell_eV": 0.2, "states": [{"charge": -1, "net_spin_μB": 1, "structure_in_HSE06": "One O lies between the sites, with 3 Al at 1.76 to 1.92 Å and 1 N at 2.09 Å.", "relaxation_energy_eV": {"HSE06": 0.98, "DD-r²SCAN": 1.06, "HISS": 1.17, "r²SCAN": 0.79}, "phonon_energy_meV": {"HSE06": 42, "DD-r²SCAN": 44, "HISS": 45, "r²SCAN": 40}, "Huang_Rhys_factor": {"HSE06": 20.0, "DD-r²SCAN": 21.0, "HISS": 24.0, "r²SCAN": 16.0}}, {"charge": -2, "net_spin_μB": 0, "structure_in_HSE06": "One O lies between the sites, with 3 Al at 1.79 Å and 2 N at 2.33 to 2.34 Å.", "relaxation_energy_eV": {"HSE06": 1.61, "DD-r²SCAN": 1.74, "HISS": 1.87, "r²SCAN": 1.39}, "phonon_energy_meV": {"HSE06": 45, "DD-r²SCAN": 47, "HISS": 46, "r²SCAN": 45}, "Huang_Rhys_factor": {"HSE06": 33.0, "DD-r²SCAN": 35.0, "HISS": 38.0, "r²SCAN": 28.0}}], "electron_capture": {"reaction": "O_i(-1) + e⁻ → O_i(-2)", "centre": "repulsive", "energy_released_eV": {"HSE06": 3.22, "DD-r²SCAN": 3.75, "HISS": 3.85, "r²SCAN": 2.97}, "Marcus's_barrier_eV": {"HSE06": 0.71, "DD-r²SCAN": 0.99, "HISS": 0.89, "r²SCAN": 0.81}, "emitted_light_eV": {"HSE06": 1.61, "DD-r²SCAN": 2.01, "HISS": 1.98, "r²SCAN": 1.58}, "its_width_at_0_K_eV": {"HSE06": 0.73, "DD-r²SCAN": 0.76, "HISS": 0.78, "r²SCAN": 0.7}, "absorbed_light_that_frees_the_carrier_eV": {"HSE06": 4.2, "DD-r²SCAN": 4.81, "HISS": 5.03, "r²SCAN": 3.76}, "direct_multiphonon_cross_section_at_300_K_cm²": {"HSE06": 1.8e-21, "DD-r²SCAN": 6.2e-23, "HISS": 1.3e-22, "r²SCAN": 1.2e-21}, "its_range_among_the_hybrids_in_decades": 1.5, "in_HSE06": {"coupling_eV_per_u½Å": 0.011, "coupling_taken_at": "O_i(-2)", "Sommerfeld_factor_at_300_K": 0.0077, "coefficient_at_300_K_cm³_per_s": 3.9e-14, "cross_section_cm²": {"150 K": 9.8e-23, "450 K": 1.4e-20}, "its_activation_energy_near_300_K_eV": 0.13}}, "hole_capture": {"reaction": "O_i(-2) + h⁺ → O_i(-1)", "centre": "attractive", "energy_released_eV": {"HSE06": 2.37, "DD-r²SCAN": 2.89, "HISS": 2.77, "r²SCAN": 1.93}, "barrier_rests_on_an_extended_curve_in": "HISS and r²SCAN", "barrier_on_the_curves_eV": {"HSE06": "not found, as the level stops moving", "DD-r²SCAN": "not found, as the level stops moving"}, "Marcus's_barrier_eV": {"HSE06": 0.22, "DD-r²SCAN": 0.4, "HISS": 0.25, "r²SCAN": 0.16}, "emitted_light_eV": {"HSE06": 1.39, "DD-r²SCAN": 1.84, "HISS": 1.59, "r²SCAN": 1.14}, "its_width_at_0_K_eV": {"HSE06": 0.44, "DD-r²SCAN": 0.44, "HISS": 0.44, "r²SCAN": 0.43}, "absorbed_light_that_frees_the_carrier_eV": {"HSE06": 3.99, "DD-r²SCAN": 4.64, "HISS": 4.64, "r²SCAN": 3.33}, "doubts_on_the_cross_section": "An attractive centre often captures much faster through its hydrogen-like states.", "direct_multiphonon_cross_section_at_300_K_cm²": {"HISS": 1.4e-22, "r²SCAN": 1.4e-19}, "in_HSE06": {"coupling_eV_per_u½Å": 0.0031, "coupling_taken_at": "O_i(-1)", "Sommerfeld_factor_at_300_K": 32.0}}, "agreement_between_methods": {"the_level_lies": {"in the gap's lower half": "HSE06, DD-r²SCAN, HISS and r²SCAN"}, "the_lower_barrier_on_the_curves_is": {"the electron's": "HISS and r²SCAN"}, "the_electron's_capture_is": {"inverted": "HSE06, DD-r²SCAN, HISS and r²SCAN"}, "the_hole's_capture_is": {"inverted": "HSE06, DD-r²SCAN, HISS and r²SCAN"}, "range_of_λ_among_the_hybrids_as_percent_of_its_mean": 16}, "atoms_in_HSE06": {"orbital_that_takes_the_carrier": "By Löwdin's projections at x = 0.5 and one k-point, which can make like atoms differ, it has 42% on O1 (mostly p), 31% on N1 (mostly p) and 8% on N6 (mostly p), and 2% on the half of the atoms that is furthest from the defect.", "bonds_and_near_distances_that_change_most_Å_from_-1_to_-2": ["O1–N1 2.09 → 2.41", "Al3–O1 1.921 → 1.789", "N1–Al2 2.080 → 1.960", "N1–Al1 2.077 → 1.958", "N7–Al1 1.905 → 2.000", "N8–Al2 1.906 → 2.000", "Al5–N6 1.865 → 1.794"], "columns": "atom | place at x = 0, in Å from the defect's middle | move to x = 1, in Å | moments at x = 0 and 1, in μB | Bader charges likewise", "nearest_atoms": ["O1 | 0.00 0.00 0.00 | -0.21 0.12 0.23 | 0.39 0.00 | -1.43 -1.77", "Al1 | -0.29 -1.67 -0.47 | 0.08 0.14 0.01 | 0.01 0.00 | 2.50 2.50", "Al2 | 1.30 1.08 -0.47 | -0.09 -0.14 0.01 | 0.01 0.00 | 2.50 2.50", "Al3 | -1.60 0.92 -0.52 | -0.04 0.02 0.07 | 0.01 0.00 | 2.50 2.50", "N1 | 1.45 -0.84 -1.24 | 0.01 0.00 0.02 | 0.40 0.00 | -2.05 -2.46", "N2 | 1.44 1.12 1.50 | 0.03 -0.03 0.03 | 0.00 0.00 | -2.45 -2.45", "N3 | -0.26 -1.81 1.50 | 0.05 -0.02 0.02 | 0.00 0.00 | -2.45 -2.45", "N4 | -0.19 2.07 -1.21 | -0.02 -0.02 -0.02 | 0.00 0.00 | -2.46 -2.46", "N5 | -1.89 -0.87 -1.21 | 0.01 0.02 -0.02 | 0.00 0.00 | -2.46 -2.46", "Al4 | 1.27 -0.74 1.93 | 0.02 -0.01 0.02 | 0.00 0.00 | 2.49 2.48", "N6 | -1.76 1.02 1.43 | -0.14 0.08 0.10 | 0.04 0.00 | -2.43 -2.45", "N7 | -0.23 -3.47 -1.10 | 0.01 0.04 0.01 | 0.00 0.00 | -2.48 -2.48", "N8 | 2.90 1.92 -1.10 | -0.04 -0.03 0.01 | 0.00 0.00 | -2.48 -2.48", "Al5 | -3.31 1.91 1.96 | -0.08 0.05 0.06 | 0.01 0.00 | 2.48 2.48"]}, "curves_in_HSE06": {"columns": "x | Q in u½Å | the cell's energy in eV above its own minimum, of O_i(-1) | of O_i(-2). Brackets mark a point that the curve leaves out, as one charge's electrons are changing their state there or before it, and a dash one that wasn't obtained.", "points": ["-1.26 | -3.01 | 2.611 | (7.350)", "-0.96 | -2.29 | 1.422 | (5.739)", "-0.66 | -1.57 | 0.625 | 4.077", "-0.36 | -0.86 | 0.175 | 2.688", "0.00 | 0.00 | 0.000 | 1.413", "0.25 | 0.60 | 0.071 | 0.783", "0.50 | 1.20 | 0.256 | 0.344", "0.75 | 1.80 | 0.501 | 0.086", "1.00 | 2.40 | 0.781 | 0.000", "1.32 | 3.16 | 1.285 | 0.141", "1.66 | 3.97 | (2.056) | 0.607", "1.99 | 4.77 | – | 1.414", "2.33 | 5.58 | – | 2.623"]}, "host_crystal": {"primitive_cell_Å": ["3.1071 0.0000 0.0000", "-1.5536 2.6908 0.0000", "0.0000 0.0000 4.9789"], "supercell_matrix": [[-4, 0, 0], [1, -2, 2], [2, 5, 0]], "nearest_image_Å": 12.4, "means_over_directions_in_r²SCAN": {"optical_permittivity": 4.24, "static_permittivity": 8.23, "mean_longitudinal_optical_phonon_meV": 113}, "masses_of_one_band_and_valley_in_HSE06": {"electron": {"density_of_states": 0.3, "harmonic_mean": 0.3}, "hole": {"density_of_states": 1.6, "harmonic_mean": 0.64}}}, "notes_on_the_results": {"notes_with_values_in_HSE06_unless_they_name_another_method": ["This O_i(-1) lies 0.31 eV above the lowest that was found at that charge, and so is metastable. The level between the two charges' lowest states is at 2.68 eV from the valence band's edge.", "O_i(-1) is never the lowest charge (a negative U), by at least 0.63 eV: 0 and -2 are equal at 3.32 eV from the valence band's edge.", "In HSE06 and DD-r²SCAN the level stops moving along the line before it reaches the valence band. An excited state, which an extended curve may follow, or other motions could still take it there, so this doesn't show that holes are captured slowly."]}, "run_times": ["HSE06 relaxation and search for lower electronic states in our DFT code, 4 runs (161 atoms): 17 to 34 s each on one H100.", "HSE06 in our DFT code: both charges' relaxations, the points of both curves, and the searches for lower electronic states (161 atoms): 124 s on one H100.", "HSE06 relaxation of the perfect supercell, and band edges in the primitive cell, in our DFT code (160 atoms): 10 s on one H200.", "HSE06 electron–phonon couplings with the band edges in our DFT code (161 atoms): 93 s on one H100.", "DD-r²SCAN in our DFT code: both charges' relaxations, the points of both curves, and the searches for lower electronic states (161 atoms): 146 s on one H100.", "DD-r²SCAN relaxation of the perfect supercell, and band edges in the primitive cell, in our DFT code (160 atoms): 15 s on one H200.", "HISS in our DFT code: both charges' relaxations, the points of both curves, and the searches for lower electronic states (161 atoms): 168 s on one H100.", "HISS relaxation of the perfect supercell, and band edges in the primitive cell, in our DFT code (160 atoms): 26 s on one H200.", "r²SCAN in our DFT code: both charges' relaxations, the points of both curves, and the searches for lower electronic states (161 atoms): 474 s on 32 vCPUs (AMD EPYC 9755).", "r²SCAN relaxation of the perfect supercell, and band edges in the primitive cell, in our DFT code (160 atoms): 20 s on one H200."]}